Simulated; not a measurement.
{"formula": "CaAu8Sb3", "space_group": "P1", "property": "orbital make-up of the electronic states", "method": {"name": "r²SCAN, with Löwdin's projections of the states", "program": "our DFT code", "known_error": "In our tests on 61 crystals, our DFT code and VASP agreed within 0.05 eV on a centre and 1 point on a share nine times in ten, but another choice of orbitals often changes a share by 10 to 60% of itself, and typically moves a centre by 0.1 eV, or by 0.3 for an early metal's d and 0.7 for a metal's p."}, "notes": ["Our DFT code projects the states on free atoms' orbitals, made orthogonal by Löwdin's method, and our own script averages over energy, so counts and shares are approximate.", "A shell's centre is the mean energy of the middle 80% of its filled states, over all its element's atoms, and its marks are the means around their 10% and 90% points. Its count includes its share of the bonds, so a formally empty shell has one too.", "Energies are from the Fermi level, and states are counted down to −12 eV, or −17 for Sb 5s and Sb 5p. A shell may have gaps between its marks, so its centre is a mean and needn't be a level. Weight in a distant band can pull a mark far out, and the centre too.", "Densities of states are of both spins, and are converged to about 5%, except beside narrow peaks and in dips. Those at the Fermi level are averaged over about 0.1 eV, so beside a steep edge they take in its tail.", "The rest of the states lies in shells that aren't named, such as most elements' outer s, or in no orbital, as between the atoms. Most metals' empty p shells aren't projected on, so their neighbours' counts and shares take in part of that weight.", "The empty d shell of Ca is projected on for the shares, and not for the counts.", "The d shell of Ca is wide enough to take in part of the neighbours' states, so its weight at the Fermi level can be too high.", "These states are calculated without spin–orbit coupling, which would split Au 5d and Sb 5p."], "values": {"filled_shells": {"Au 5d": {"electrons_per_atom": 9.7, "centre_eV": -4.61, "lower_mark_eV": -6.2, "upper_mark_eV": -2.8}, "Sb 5s": {"electrons_per_atom": 1.9, "centre_eV": -9.2, "lower_mark_eV": -11.5, "upper_mark_eV": -2.8}, "Sb 5p": {"electrons_per_atom": 3.4, "centre_eV": -3.65, "lower_mark_eV": -7.1, "upper_mark_eV": -0.7}}, "states_at_the_fermi_level_per_eV_per_atom": 0.36, "mean_states_per_eV_per_atom_in_ranges_from_the_fermi_level": {"−1.5 to 0 eV": 0.37, "−0.3 to 0 eV": 0.36, "0 to 0.3 eV": 0.34, "0 to 1.5 eV": 0.34}, "shares_at_the_fermi_level_percent": {"Sb 5p": 38, "Au 5d": 17, "Ca 3d": 5, "Sb 5s": 4, "the rest": 36}, "states_at_the_fermi_level_per_eV_per_atom_of_its_element": {"Ca 3d": 0.21, "Au 5d": 0.091, "Sb 5s": 0.065, "Sb 5p": 0.55}}, "structure": {"cell": {"a": 5.608, "b": 5.665, "c": 9.664, "alpha": 72.96, "beta": 72.79, "gamma": 60.1}, "sites": [["Ca", "1a", 0, 0, 0], ["Au", "1a", 0.0264, 0.4364, 0.6803], ["Au", "1a", 0.0963, 0.2051, 0.4309], ["Au", "1a", 0.4444, 0.8729, 0.6604], ["Au", "1a", 0.4657, 0.3976, 0.2055], ["Au", "1a", 0.463, 0.9077, 0.1925], ["Au", "1a", 0.6438, 0.6771, 0.9312], ["Au", "1a", 0.8586, 0.0106, 0.7137], ["Au", "1a", 0.989, 0.4312, 0.1417], ["Sb", "1a", 0.3694, 0.402, 0.8567], ["Sb", "1a", 0.4969, 0.5036, 0.4757], ["Sb", "1a", 0.8354, 0.8818, 0.3896]], "relaxed_in": "r²SCAN", "starting_structure": "a calculated one from the Alexandria database"}, "ground_state": {"method": "r²SCAN", "program": "our DFT code", "energy_above_hull_meV_per_atom": 98, "magnetic_order": "none"}, "notes_on_the_results": {"notes": ["Within 1.5 eV of the Fermi level the density of states, per eV and atom and averaged over about 0.1 eV, is highest (0.62) at −1.45 eV. Within 1.5 eV of the Fermi level it is lowest (0.22) at −0.85 eV."]}, "run_times": {"this_property": ["Our DFT code, r²SCAN single point with density of states, 2 runs (12 atoms, 256 k-points, 1,568-point k-mesh for the density of states): 3.7 to 4.0 min each on 16 vCPUs (AMD EPYC).", "Of these, the runs added for the analysis of the shells (methods run: r²SCAN) used 59 vCPU-minutes.", "Of these, the runs added for the analysis of the Fermi level (methods run: r²SCAN) used 63 vCPU-minutes.", "A calculation may also rest on runs that weren't added for it."]}}